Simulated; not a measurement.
{"formula": "C6H12N6O10Zn", "space_group": "P-1", "property": "lattice thermal conductivity", "of": {"temperature_K": 600}, "method": {"name": "the phonons' Boltzmann equation with three-phonon, four-phonon and isotope scattering, and wave-like tunnelling between branches, on forces from r²SCAN+rVV10", "program": "The DFT code, phono3py 4.13 and FourPhonon 1.3, with our own scripts for the force constants", "known_error": "In our tests near 300 K, some in PBEsol, crystals that were too anharmonic for this method or had imaginary modes came out at 0.3 to 4 times the measured value."}, "notes": ["An element's sites are numbered in the order in which the structure lists them.", "Wavevectors q are in the reciprocal axes of the conventional cell.", "The remaining notes are on the crystal's structure and ground state.", "The gap in r²SCAN+rVV10 is typically 20 to 30% too narrow, by our tests."], "caution": "Some of these results are doubtful; see the notes after them.", "values": {"conductivity_W_per_m_K": null}, "structure": {"cell": {"a": 6.146, "b": 7.479, "c": 7.887, "alpha": 103.77, "beta": 101.89, "gamma": 109.22}, "sites": [["Zn", "1a", 0, 0, 0], ["C", "2i", 0.3542, 0.1209, 0.3652], ["C", "2i", 0.395, 0.7661, 0.3058], ["C", "2i", 0.4908, 0.0924, 0.5153], ["O", "2i", 0.0479, 0.2301, 0.5764], ["O", "2i", 0.1608, 0.8769, 0.809], ["O", "2i", 0.2284, 0.5105, 0.8058], ["O", "2i", 0.2403, 0.5061, 0.5315], ["O", "2i", 0.2494, 0.2973, 0.0436], ["N", "2i", 0.1714, 0.4149, 0.6354], ["N", "2i", 0.2496, 0.9795, 0.2044], ["N", "2i", 0.2719, 0.8014, 0.1707], ["H", "2i", 0.0855, 0.8408, 0.6769], ["H", "2i", 0.1799, 0.7572, 0.8259], ["H", "2i", 0.2134, 0.3605, 0.9514], ["H", "2i", 0.3278, 0.2589, 0.3769], ["H", "2i", 0.3998, 0.6183, 0.2725], ["H", "2i", 0.4198, 0.3205, 0.0686]], "relaxed_in": "r²SCAN+rVV10", "starting_structure": "a measured one from the Crystallography Open Database"}, "ground_state": {"method": "r²SCAN+rVV10", "program": "dft", "energy_above_hull_meV_per_atom": 422, "magnetic_order": "none"}, "notes_on_the_results": {"notes": ["The conductivity isn't settled, since the calculation gives its phonons a mean width of 44.0% of their frequencies, counting none as over 100%, which is too wide for the method, whose limit is 8%. That width may be the method's error, since the crystal has stiff bonds, with phonons up to 3644 cm⁻¹, and where such bonds swing, as in a molecular ion, this method can overstate four-phonon scattering. Without four-phonon scattering, whose calculated rates are unsure once they are so high, the mean width would be 7.6%. The fitted force constants give no imaginary phonon.", "Much of the heat would pass by tunnelling between modes, which this method overestimates in a crystal of weakly bound layers, chains or molecules. The solution itself came to 1.99 W/(m K), as a mean over directions. That and the figures below may be far off, and count as no values. In our tests, crystals that were too anharmonic mostly came out at 0.4 to 0.9 times their measured conductivities, but CuI at 4 times. The force constants were fitted to the forces in 142 randomly displaced supercells, with Born charges found by perturbation theory with r²SCAN.", "By direction, the solution came to 1.51 W/(m K) along a, 2.37 along b and 2.13 along c, and its principal values are 1.17, 2.07 and 2.75. The lowest lies 28° from a. The lowest isn't settled, since much of it is tunnelling between modes, which this method overestimates across weakly bound layers or chains. The middle principal value, 2.07, may be too high, since 92% of it is tunnelling between modes, which this method overestimates across weakly bound chains or molecules.", "The heat capacity is 3.13 MJ/(m³ K). In displacements as large as classical thermal motion's, the cubic forces are 19% of the harmonic ones. The strongest bonds set that figure, which says little of a loosely held atom. Over all the modes, most of which carry little heat, the phonons' widths are on average 44.0% of their frequencies, and would be 7.6% without four-phonon scattering. Four-phonon collisions make 59% of the scattering of those that carry the heat.", "Half of the heat is carried by phonons below 45 cm⁻¹, and nine tenths below 217, in a spectrum that reaches 3644 and whose widest gap runs from 1662 to 3170. Half is carried by free paths of over 1.9 nm, in modes that hold 0.47% of the heat capacity. Half is carried by phonons that are faster than 2.5 km/s, and half by those that live longer than 0.68 ps. These medians follow whichever modes still carry the heat, so more scattering can raise them.", "By frequency, in steps of 25 cm⁻¹ from zero, the shares of the heat are 11, 41, 23, 6, 2, 2, 1, 1, 4 and 6%, with 2% above 250. By branch, counted from the lowest at each wavevector, the first 6 carry 23, 31, 20, 4, 2 and 1%, and the other 99 together 19%.", "These are the 8 modes with the largest shares of the heat on this mesh of 125 wavevectors, each with its number of equivalent wavevectors, its frequency, speed and lifetime, and their joint share: branch 2 at q = (1/5, 0, −1/5), ×2, 31 cm⁻¹, 3.4 km/s, 2.1 ps, 6.7%; branch 3 at q = (0, 1/5, 0), ×2, 45 cm⁻¹, 4.4 km/s, 1.1 ps, 5.0%; branch 2 at q = (1/5, 0, 0), ×2, 36 cm⁻¹, 2.6 km/s, 2.3 ps, 4.3%; branch 3 at q = (0, 1/5, −1/5), ×2, 57 cm⁻¹, 4.7 km/s, 0.72 ps, 3.9%; branch 1 at q = (1/5, 0, −1/5), ×2, 24 cm⁻¹, 2.0 km/s, 3.1 ps, 3.5%; branch 3 at q = (1/5, 0, 0), ×2, 57 cm⁻¹, 5.0 km/s, 0.47 ps, 3.3%; branch 2 at q = (1/5, −1/5, 0), ×2, 34 cm⁻¹, 3.4 km/s, 0.94 ps, 3.1%; branch 2 at q = (0, 0, 1/5), ×2, 31 cm⁻¹, 3.4 km/s, 1.1 ps, 2.9%. The modes nearest Γ also stand for the longer waves that the mesh misses, so their shares, and those of the lowest frequencies, depend on the mesh. The four-phonon rates are sampled at random, so the lifetime and share of a mode that is scattered mostly that way can be far off.", "It would be 18% higher without four-phonon scattering, the same with one isotope of each element, and the same by relaxation times, which treat every collision as resisting the flow. Tunnelling between modes gives 93% of it, or 1.8 W/(m K), which is left out of the shares of the heat above. In grains of 100 nm, whose walls scatter every phonon, it is 1.99 W/(m K), or 100% as much. That includes 1.8 W/(m K) of tunnelling, which was calculated again with the walls' scattering added to the modes' widths. Of the heat in those grains, tunnelling aside, half is carried below 47 cm⁻¹ and nine tenths below 218, and the lowest three branches carry 74%. Tunnelling isn't calculated again for the mean values without four-phonon scattering and with one isotope of each element, but is held at 1.8 W/(m K).", "By the fitted force constants, the lowest optical mode at Γ is 75 cm⁻¹, with 42% of its kinetic energy on O (29% on O4), 34% on Zn and 12% on C; and the lowest mode of the waves that double the cell, at q = (0, 0, 1/2), is 42 cm⁻¹, with 43% of its kinetic energy on O (15% on O5 and 12% on O2), 37% on Zn and 15% on N. A mode can be low because its atoms are heavy, so these shares needn't show which atom is held most loosely.", "At 600 K its phonons are strongly damped. Heat then also shifts their frequencies, which is left out, and can change the value by a third or more. The widths and the four-phonon share may be too high, and the conductivity too low, since the crystal has stiff bonds, with phonons up to 3644 cm⁻¹, and where such bonds swing, as in a molecular ion, this method can overstate four-phonon scattering. Hydrogen's zero-point motion is large, and its effect on the force constants is left out. In our test, r²SCAN gave LiH 1.5 times its measured conductivity, and NaH 3 times a pressed pellet's.", "A separate calculation of its harmonic spectrum, by frozen waves, found no imaginary mode at its own wavevectors.", "The remaining notes are on the crystal's structure and ground state.", "Its volume ends 6% smaller than in the measured structure from which it began. The calculation leaves out thermal and zero-point expansion."]}, "run_times": {"this_property": ["Drawing of randomly displaced supercells: 9 s on 4 vCPUs (AMD EPYC).", "r²SCAN+rVV10 single point, 146 runs: from 6 s (105 atoms, 4 k-points) to 23 s (175 atoms, 2×2×2 k-mesh) on 16 vCPUs, summing to 26 min.", "r²SCAN DFPT permittivity and Born charges with their ground state (35 atoms, 60 k-points, further k-points of its own for the field's response): 28 s on 16 vCPUs (AMD EPYC).", "phono3py and FourPhonon, phonon Boltzmann transport with three-phonon scattering and randomly sampled four-phonon processes, after a fit of force constants to given forces (35 atoms, 125 three-phonon q-points): 55 min on 32 vCPUs (AMD EPYC).", "Together these used 36 vCPU-hours."]}}